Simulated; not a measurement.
{"formula": "DyCdGa", "space_group": "P-62m", "property": "Bader charges", "method": {"name": "r²SCAN, with Bader's analysis of the density", "program": "our DFT code", "known_error": "In our tests on ten compounds of lanthanides with 4f in the core, our DFT code's charge on the lanthanide was 0.03 to 0.08 e higher than VASP's, and no other element's differed by more."}, "notes": ["Sites are numbered by element in the order of the structure's list, and are given only where an element's atoms differ by 0.05 e or more.", "A Bader charge is not an oxidation state: in a salt it's usually smaller, and in an alloy it also counts how the atoms share the space.", "Our own script averages the atoms' charges, and gives any maximum of the density on a bond between two like atoms of a non-metal or metalloid to those atoms.", "Electrons between the atoms, as in an electride, count as an atom's unless the density has a maximum there.", "The remaining notes are on the crystal's structure and ground state.", "Dy is calculated as trivalent, with its 4f electrons held in the core, so their moment and levels are left out. Its PAW file is pslibrary's, regenerated with an added f projector that was set by agreement with VASP."], "structure": {"cell": {"a": 7.196, "c": 4.373}, "sites": [["Dy", "3f", 0.4241, 0, 0], ["Cd", "3g", 0.7511, 0, 0.5], ["Ga", "1a", 0, 0, 0], ["Ga", "2d", "1/3", "2/3", 0.5]], "relaxed_in": "r²SCAN", "starting_structure": "a calculated one from the Materials Project"}, "values": {"mean_charges_e": {"Dy": 1.46, "Cd": -0.38, "Ga": -1.08}, "charges_of_unlike_sites_e": {"Ga1": -0.79, "Ga2": -1.22}, "mean_basin_volumes_Å3": {"Dy": 18.5, "Cd": 22.9, "Ga": 23.9}}, "ground_state": {"method": "r²SCAN", "program": "our DFT code", "energy_above_hull_meV_per_atom": 0, "magnetic_order_without_4f_moments": "none"}, "run_times": {"this_property": ["Our DFT code, r²SCAN single point with Bader charges (9 atoms, 539 k-points): 31 s on 4 vCPUs (AMD EPYC)."]}}